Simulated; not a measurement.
{"material": "A free film of β (C2/m) Ga2O3 with (100) faces, 6 layers of cations thick, in a 2×1 cell, at its crystal's own lattice, with 5 × (H2O taken up) on each face of the cell", "series": ["A free film of β (C2/m) Ga2O3 with (100) faces, 6 layers of cations thick, in a 2×1 cell, at its crystal's own lattice, with n × (H2O taken up) on each face of the cell. What changes is the number n.", "A free film of β (C2/m) Ga2O3 with (100) faces, 6 layers of cations thick, in a 2×1 cell, at its crystal's own lattice, with both faces ended alike. What changes is the ending."], "method": "Plane-wave PAW DFT in VASP 6.6.1, with static nuclei and a 600 eV cutoff, on a neutral periodic film of Ga24O46H20 with 14 Å of vacuum and a dipole correction. It was cut from the crystal's r²SCAN+rVV10 structure (indexed on a cell of 12.246, 3.042 and 5.813 Å at 90.0°, 103.8° and 90.0°), with a face of 6.084 × 5.813 Å at 90.0°. Energies are on a 3×3 k-mesh. Levels are on a 3×4 one with Γ, which can miss a band's edge, and so are HSE06's energies, as differences from r²SCAN+rVV10's. One-shot HSE06 is HSE06's energy and levels on r²SCAN+rVV10's orbitals, without self-consistency. There is no vibrational energy, substrate or electrode. The learned potential PET-MAD, with an electrostatic term of ours, relaxed 1454 arrangements of a face on 2 cuts of the crystal, with the inside held, and then 64 whole films. It also relaxed 6 starts made from the forms that like films take at another thickness or strain, in a smaller cell or in a like compound. With steps from PET-MAD, r²SCAN+rVV10 relaxed 8 structures, and this is the lowest that keeps the phase. The others ended +0.08, +0.48, +0.49, +0.50, +0.50, +0.51 and +0.55 eV from it. No larger cell was searched, and no other phase unless this film or a like one fell into it. Its cations were cut only as they can be in the face's smallest cell. Every atom was free, with no symmetry. The other functionals' values are single points on that structure and on its crystal's. By our own marks, a film keeps its phase if at most a twentieth of its middle layers' bonds break, as few are new, and as vectors they lie within 0.35 Å of the crystal's on average. A bond that moves by over 1.2 Å counts as broken.", "known_errors": ["r²SCAN+rVV10's adsorption energies of water, with no vibrations, against 10 heats measured on oxides' powders: 39% off on average (our mark is 25%), and 10 are too large in size; the changes between them are 59% off (mark 50%), and 26 of 33 go the right way. This missed our marks.", "r²SCAN+rVV10's adsorption energies of water and ammonia, with no vibrations, against 6 from thermal desorption off single faces of TiO2 and MgO: 24% off on average (our mark is 25%), and 5 are too large in size; the changes between them are 40% off (mark 50%), and 6 of 6 go the right way. This met our marks.", "r²SCAN+rVV10's surface energies with water, against 7 measured on powders: 62% off on average (our mark is 25%), and 0 are too large in size; the changes between them are 92% off (mark 50%), and 13 of 17 go the right way. This missed our marks.", "The crystals' ionisation energies in HSE06, one-shot or self-consistent, against 9 from photoemission on oxides and GaN: 7% off on average (our mark is 10%), and 3 are too large in size; the changes between them are 71% off (mark 50%), and 24 of 27 go the right way. This missed our marks.", "A search with twice the effort, from another seed, found a lower form, by over 0.02 J/m², in 3 of 34 films with an ending or moved ions that keep their phase. The largest gain was 0.09 J/m², or 8% of their mean surface energy.", "The records give the forms so found, but a film with no such start may have missed as much.", "With hydrogen on the faces, the levels depend on which of several nearly tied arrangements is lowest. In 33 of our first 94 watered films with several forms, those within 0.1 eV of each other differed by over 0.5 eV in the vacuum's step, and by up to 1.9 eV, or 30% of an ionisation energy.", "In PBEsol, Quantum ESPRESSO's energies for each area differ from VASP's by 1.1% on average, in 82 of our bare films.", "On average over the 11 of our bare Ga2O3 films that had both, one-shot HSE06 differs from self-consistent HSE06 by 0.3% in the energy for each area, +0.09 eV (+1.2%) in the ionisation energy and +0.02 eV (+0.5%) in the gap."], "doubts": ["Some of these results are doubtful; see the notes after them."], "thickness_at_the_crystal's_density_nm": 1.78, "r²SCAN+rVV10_phase": "Of the 52 bonds that its middle has as cut, it has broken 0, and it has made 0 new. As vectors they lie 0.00 Å from the crystal's. The coordination there is 4.9. So it keeps its phase.", "energies": {"about": "The film's energy over that of its crystal and the gases, for the area of its two faces, so it's their mean. The cell takes up 10 H2O, as free molecules at 0 K.", "surface_energy_J_per_m2": {"r²SCAN+rVV10": -1.092, "r²SCAN": -1.03, "PBEsol": -1.237, "LDA": -1.83, "one-shot HSE06": -0.841}, "the_compound's_usual_phase": "β (C2/m)", "the_film's_energy_over_that_phase's_crystal_and_the_gases_meV_per_cation": {"r²SCAN+rVV10": -200.8, "r²SCAN": -189.5, "PBEsol": -227.6, "LDA": -336.7, "one-shot HSE06": -154.7}, "coverage": "14.14 × (H2O taken up) per nm²", "energy_of_the_change_from_the_bare_film_eV": {"for": "each (H2O taken up)", "r²SCAN+rVV10": -0.874, "r²SCAN": -0.752, "PBEsol": -0.806, "LDA": -1.15, "one-shot HSE06": -0.609, "methods_agree_on_the_sign": "yes"}}, "r²SCAN+rVV10_stress": {"about": "The film's stress beyond its crystal's, as the mean of its two faces. It's positive where a face would shrink, and x is along the cell's first axis.", "surface_stress_N_per_m": {"xx": 0.1, "yy": 0.11, "xy": 0.0}}, "levels_eV": {"the_top's_vacuum_over_the_bottom's": {"r²SCAN+rVV10": 0.0, "r²SCAN": 0.0, "PBEsol": 0.0, "LDA": 0.0}, "about_the_edges": "Against the vacuum beside each face. The film's own edges are its last filled and first empty levels, wherever in the film they lie. The crystal's edges are those of the bulk, placed by the mean potential at the middle layers' cations, so they leave out surface states and confinement.", "the_film's_own_edges": {"r²SCAN+rVV10": {"top": {"ionisation_energy": 7.02, "electron_affinity": 3.77}, "bottom": {"ionisation_energy": 7.02, "electron_affinity": 3.77}, "gap": 3.24}, "one-shot HSE06": {"top": {"ionisation_energy": 7.86, "electron_affinity": 3.45}, "bottom": {"ionisation_energy": 7.86, "electron_affinity": 3.45}, "gap": 4.41}}, "the_crystal's_edges": {"r²SCAN+rVV10": {"top": {"ionisation_energy": 6.97, "electron_affinity": 4.03}, "bottom": {"ionisation_energy": 6.97, "electron_affinity": 4.03}, "gap": 2.94}, "one-shot HSE06": {"top": {"ionisation_energy": 7.81, "electron_affinity": 3.7}, "bottom": {"ionisation_energy": 7.81, "electron_affinity": 3.7}, "gap": 4.12}}, "change_in_the_crystal's_ionisation_energy_from_the_bare_film_as_the_faces'_mean": {"r²SCAN+rVV10": -0.36, "one-shot HSE06": -0.37, "methods_agree_on_the_sign": "yes"}}, "r²SCAN+rVV10_structure": {"about": "Coordinations are Hoppe's effective ones, with their weighted bond lengths. An anion's charge is Bader's, with its hydrogens'. A face's anions are those down to 1.2 Å under its outer layer of cations.", "space_group_within_0.05_A": "P1", "its_cut_leaves_two_like_faces": true, "the_crystal": {"coordination": 4.9, "bond_A": 1.931, "bader_charge_e": 1.95, "anions": ["8 O on 3 cations at 1.89 Å, -1.30 e", "4 O on 4 cations at 2.01 Å, -1.31 e"]}, "layers_of_cations_from_the_top": {"coordination": [4.9, 4.9, 4.9, 4.9, 4.9, 4.9], "bond_A": [1.935, 1.929, 1.929, 1.929, 1.929, 1.935], "bader_charge_e": [1.95, 1.95, 1.96, 1.96, 1.95, 1.95]}, "spacings_between_them_A": [2.986, 2.968, 2.967, 2.968, 2.987], "their_changes_from_the_crystal's_percent": [0.3, -0.1, -0.3, -0.1, 0.4], "each_face's_anions_and_any_foreign_ones_inside": {"top": ["2 O on 2 cations at 1.84 Å, -1.30 e", "2 O on 3 cations at 1.90 Å, -1.30 e", "2 O on 4 cations at 2.01 Å, -1.31 e", "3 OH2 on 0 cations, -0.00 e", "2 OH2 on 1 cation at 1.99 Å, +0.01 e"], "bottom": ["2 O on 2 cations at 1.84 Å, -1.30 e", "2 O on 3 cations at 1.90 Å, -1.30 e", "2 O on 4 cations at 2.01 Å, -1.31 e", "3 OH2 on 0 cations, -0.00 e", "2 OH2 on 1 cation at 1.99 Å, +0.01 e"]}, "cell_A": [[6.084, 0.0, 0.0], [0.0, 5.813, 0.0], [0.0, 0.0, 37.8]], "fractional_positions": {"H": "0.9863 0.6388 0.8148; 0.9030 0.2148 0.8059; 0.2937 0.3159 0.8017; 0.6775 0.1120 0.7978; 0.0147 0.5095 0.7788; 0.4563 0.3633 0.7711; 0.9288 0.0274 0.7574; 0.4226 0.0411 0.7542; 0.5002 0.7834 0.7416; 0.0100 0.7879 0.7408; 0.7600 0.4537 0.2592; 0.2502 0.4581 0.2584; 0.1730 0.2004 0.2457; 0.6791 0.2142 0.2426; 0.2068 0.8782 0.2289; 0.7650 0.7319 0.2212; 0.4281 0.1295 0.2021; 0.0443 0.9253 0.1982; 0.6536 0.0269 0.1940; 0.7369 0.6026 0.1852", "O": "0.0347 0.4950 0.8048; 0.8338 0.0730 0.7976; 0.4132 0.2447 0.7887; 0.0205 0.9598 0.7379; 0.5151 0.9553 0.7374; 0.4990 0.5194 0.7349; 0.0010 0.5176 0.7349; 0.7502 0.2144 0.6852; 0.2511 0.2138 0.6849; 0.7494 0.7676 0.6812; 0.2487 0.7679 0.6810; 0.9992 0.9711 0.6330; 0.4999 0.9710 0.6328; 0.4994 0.5200 0.6306; 0.9995 0.5197 0.6306; 0.2494 0.2372 0.5795; 0.7494 0.2373 0.5795; 0.7496 0.7519 0.5775; 0.2494 0.7521 0.5775; 0.4994 0.4689 0.5264; 0.9995 0.4688 0.5264; 0.4994 0.0195 0.5242; 0.9995 0.0195 0.5242; 0.7494 0.2215 0.4758; 0.2495 0.2214 0.4758; 0.7495 0.7721 0.4736; 0.2495 0.7720 0.4736; 0.9995 0.4890 0.4225; 0.4996 0.4892 0.4225; 0.4995 0.0038 0.4205; 0.9994 0.0039 0.4205; 0.7496 0.7216 0.3694; 0.2494 0.7212 0.3694; 0.2500 0.2702 0.3672; 0.7493 0.2701 0.3670; 0.9988 0.4736 0.3190; 0.4995 0.4738 0.3188; 0.0011 0.0276 0.3151; 0.5003 0.0271 0.3148; 0.7509 0.7239 0.2651; 0.2490 0.7221 0.2651; 0.2652 0.2863 0.2626; 0.7706 0.2818 0.2621; 0.1639 0.9966 0.2113; 0.5843 0.1686 0.2023; 0.7855 0.7463 0.1952", "Ga": "0.7502 0.4929 0.7082; 0.2498 0.4927 0.7076; 0.9994 0.0082 0.6858; 0.5000 0.0068 0.6854; 0.7497 0.7281 0.6287; 0.2492 0.7286 0.6286; 0.9994 0.2439 0.6069; 0.4995 0.2444 0.6069; 0.4996 0.7451 0.5500; 0.9994 0.7450 0.5500; 0.2495 0.2603 0.5285; 0.7495 0.2603 0.5285; 0.4995 0.9805 0.4715; 0.9995 0.9806 0.4715; 0.7495 0.4959 0.4500; 0.2496 0.4958 0.4500; 0.2495 0.9968 0.3931; 0.7494 0.9973 0.3931; 0.9992 0.5126 0.3714; 0.4998 0.5131 0.3713; 0.2500 0.2347 0.3146; 0.7495 0.2334 0.3142; 0.9998 0.7488 0.2924; 0.5002 0.7486 0.2918"}}, "notes_on_the_results": {"doubts": ["The bare film that its change counts from lies on another cut of the crystal, so that change includes rearranging the film from one cut to the other.", "Some of its molecules are on no cation, and can turn at little cost, so its levels and the vacuum's step are those of just one of many nearly tied arrangements."]}, "run_times": ["a search of the faces with the learned potential PET-MAD, 6 runs (30 to 90 atoms): 122 to 1,114 s each on 16 vCPUs (AMD EPYC, Intel Xeon).", "relaxations with the learned potential PET-MAD, 4 runs (30 to 90 atoms): 34 to 60 s each on 8 vCPUs (AMD EPYC, Intel Xeon).", "a film's PBEsol single point in Quantum ESPRESSO (30 atoms): 456 s on 16 vCPUs (AMD EPYC).", "a crystal's PBEsol single point in Quantum ESPRESSO (10 atoms): 83 s on 8 vCPUs (AMD EPYC)."]}